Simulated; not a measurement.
{"formula": "MgCdGe2As4", "space_group": "I-4", "property": "phonon spectrum", "method": {"name": "harmonic phonons by finite displacements in r²SCAN+rVV10", "program": "The DFT code for the forces and phonopy 4.13 for the interpolation, with our own scripts for the force constants and sums", "known_error": "In our tests of r²SCAN on insulators without moments, the highest optical frequency at Γ, without any longitudinal shift, was typically 1.3% from the measured one (91 crystals) and the entropy at 298 K 1.2% (62), with nine in ten within about 6 and 4%, but one soft polar mode was 30% too low."}, "notes": ["The force constants are from frozen waves at 4 distinct wavevectors, on a superlattice that is at least 11 Å across.", "The LO–TO splitting is from Born charges and ε∞ found by perturbation theory with r²SCAN.", "The optical frequencies at Γ are without the shift of the longitudinal modes.", "The sums over the modes are given whether or not the crystal survives to each temperature, and leave out anharmonicity and thermal expansion.", "An instability between the calculated wavevectors could be missed, as could a weak one to a uniform strain.", "The Debye temperature is that of a Debye spectrum with the same mean frequency, and can lie far from the usual one, which rests on the sound waves.", "The dispersion's lines are in the reciprocal axes of the conventional cell, and run from Γ up to the wave that doubles the primitive cell. A point with * is interpolated, which is least sure for the lowest branches, and can make a real mode imaginary. At ζ = 0 the longitudinal modes have their shift for that direction.", "Wavevectors q are in the reciprocal axes of the conventional cell."], "caution": "The crystal's structure or ground state is in some doubt; see the notes after the results.", "structure": {"cell": {"a": 5.949, "c": 11.142}, "sites": [["Mg", "2a", 0, 0, 0], ["Cd", "2c", 0, 0.5, 0.25], ["Ge", "2b", 0, 0, 0.5], ["Ge", "2d", 0, 0.5, 0.75], ["As", "8g", 0.2232, 0.2532, 0.6232]], "relaxed_in": "r²SCAN+rVV10", "starting_structure": "a calculated one from the Open Quantum Materials Database"}, "values": {"has_imaginary_modes": false, "highest_frequency_cm-1": 314, "optical_frequencies_at_gamma_cm-1": [57, 57, 72, 103, 103, 111, 174, 174, 179, 191, 196, 206, 249, 250, 250, 265, 265, 266, 290, 299, 299], "highest_longitudinal_frequency_at_gamma_cm-1": 314, "frequencies_at_zone_boundary_cm-1": {"q = (1/2, 1/2, 0)": [45, 46, 50, 56, 61, 72, 87, 98, 147, 154, 174, 182, 185, 204, 209, 253, 254, 262, 263, 266, 269, 289, 297, 301], "q = (0, 0, 1)": [46, 46, 56, 68, 68, 71, 71, 86, 114, 129, 181, 181, 196, 207, 211, 259, 262, 262, 267, 267, 267, 293, 300, 300], "q = (1/2, 0, 1/2)": [46, 58, 62, 65, 80, 85, 99, 115, 120, 139, 157, 166, 186, 200, 210, 243, 250, 258, 265, 270, 272, 282, 304, 306]}, "dispersion_cm-1": {"(ζ, 0, 0)": {"ζ = 0": [0, 0, 0, 57, 57, 72, 103, 103, 111, 174, 177, 179, 191, 195, 206, 249, 250, 251, 265, 266, 268, 290, 299, 314], "ζ = 1/4*": [33, 36, 54, 60, 68, 74, 94, 103, 116, 160, 167, 179, 192, 198, 205, 245, 250, 252, 263, 269, 270, 285, 301, 312], "ζ = 1/2*": [49, 57, 59, 68, 78, 86, 96, 110, 124, 143, 155, 168, 183, 201, 210, 245, 251, 257, 265, 269, 272, 281, 303, 307], "ζ = 3/4*": [51, 54, 57, 72, 74, 77, 80, 95, 124, 134, 166, 175, 191, 203, 211, 254, 259, 263, 266, 266, 271, 286, 301, 303], "ζ = 1": [46, 46, 56, 68, 68, 71, 71, 86, 114, 129, 181, 181, 196, 207, 211, 259, 262, 262, 267, 267, 267, 293, 300, 300]}, "(ζ, ζ, 0)": {"ζ = 0": [0, 0, 0, 57, 57, 72, 103, 103, 111, 174, 177, 179, 191, 195, 206, 249, 250, 251, 265, 266, 268, 290, 299, 314], "ζ = 1/8*": [23, 26, 42, 57, 63, 73, 96, 102, 115, 166, 172, 182, 193, 197, 204, 246, 250, 252, 264, 266, 271, 288, 299, 313], "ζ = 1/4*": [40, 47, 57, 60, 73, 79, 88, 98, 116, 159, 169, 178, 192, 199, 205, 244, 251, 254, 264, 268, 272, 286, 299, 308], "ζ = 3/8*": [47, 51, 54, 60, 71, 74, 82, 99, 129, 164, 172, 174, 191, 202, 208, 248, 254, 258, 265, 269, 269, 287, 298, 303], "ζ = 1/2": [45, 46, 50, 56, 61, 72, 87, 98, 147, 154, 174, 182, 185, 204, 209, 253, 254, 262, 263, 266, 269, 289, 297, 301]}, "(0, 0, ζ)": {"ζ = 0": [0, 0, 0, 57, 57, 72, 103, 103, 111, 174, 174, 179, 191, 199, 206, 250, 250, 251, 265, 265, 270, 298, 299, 299], "ζ = 1/4*": [15, 15, 30, 58, 58, 71, 99, 99, 107, 176, 176, 179, 191, 194, 210, 252, 252, 253, 265, 265, 269, 297, 299, 299], "ζ = 1/2*": [30, 30, 55, 59, 59, 72, 90, 90, 98, 168, 179, 179, 190, 199, 212, 256, 256, 256, 266, 266, 268, 296, 299, 299], "ζ = 3/4*": [42, 42, 57, 61, 61, 80, 80, 89, 94, 147, 180, 180, 194, 205, 212, 259, 260, 260, 267, 267, 267, 294, 300, 300], "ζ = 1": [46, 46, 56, 68, 68, 71, 71, 86, 114, 129, 181, 181, 196, 207, 211, 259, 262, 262, 267, 267, 267, 293, 300, 300]}}, "density_of_states": {"bin_width_cm-1": 20, "percent_of_modes": [0, 1, 11, 11, 8, 4, 2, 5, 8, 7, 5, 0, 11, 14, 6, 6]}, "mean_frequency_cm-1": 176, "mean_frequency_by_element_cm-1": {"Mg": 247, "Cd": 101, "Ge": 188, "As": 171}, "debye_temperature_of_the_mean_frequency_K": 337, "widest_gap_cm-1": 29, "branch_groups": [{"branches": 15, "range_cm-1": [0, 214], "kinetic_energy_percent": {"As": 57, "Cd": 20, "Ge": 18}}, {"branches": 6, "range_cm-1": [243, 273], "kinetic_energy_percent": {"Ge": 52, "As": 43}}, {"branches": 3, "range_cm-1": [281, 314], "kinetic_energy_percent": {"Mg": 65, "As": 29}}], "zero_point_energy_meV_per_atom": 32.7, "vibrational_free_energy_meV_per_atom": {"50 K": 32, "100 K": 27, "200 K": 7, "298 K": -23, "600 K": -159, "1000 K": -399}, "vibrational_entropy_J_per_K_mol_atoms": {"50 K": 4.7, "100 K": 12.5, "200 K": 25.3, "298 K": 34.2, "600 K": 51.0, "1000 K": 63.6}, "isochoric_heat_capacity_J_per_K_mol_atoms": {"50 K": 7.6, "100 K": 15.0, "200 K": 21.4, "298 K": 23.2, "600 K": 24.5, "1000 K": 24.8}, "isochoric_specific_heat_at_298_K_J_per_g_K": 0.319, "mean_on_site_force_constant_N_per_m": {"Mg": 98, "Cd": 92, "Ge": 184, "As": 157}, "rms_displacement_along_one_axis_at_298_K_Å": {"Mg": 0.121, "Cd": 0.127, "Ge": 0.097, "As": 0.102}, "rms_displacement_along_one_axis_at_0_K_Å": {"Mg": 0.061, "Cd": 0.046, "Ge": 0.042, "As": 0.043}, "rms_displacement_by_axis_at_298_K_Å": {"Mg": {"c": 0.128, "perpendicular to c": 0.117}, "Cd": {"c": 0.133, "perpendicular to c": 0.124}, "Ge": {"c": 0.094, "perpendicular to c": 0.098}, "As": {"c": 0.106, "perpendicular to c": 0.1}}}, "ground_state": {"method": "r²SCAN+rVV10", "program": "dft", "energy_above_hull_meV_per_atom": 6, "magnetic_order": "none"}, "notes_on_the_results": {"notes": ["The zone's boundary is listed only where a wave doubles the cell. The softest mode there has 50% of its kinetic energy on Cd, 38% on As and 12% on Ge, and moves the atoms mostly perpendicular to c. Cd moves furthest.", "The remaining notes are on the crystal's structure and ground state.", "At its size, the gap in r²SCAN+rVV10 is typically 20 to 40% too narrow, by our tests, and can be under half the real one."]}, "run_times": {"this_property": ["r²SCAN+rVV10 single point (8 atoms, 256 k-points): 22 s on 4 vCPUs (AMD EPYC).", "r²SCAN+rVV10 single point, 58 runs: from 14 s (8 atoms, 256 k-points) to 51 s (16 atoms, 128 k-points) on 16 vCPUs (AMD EPYC), summing to 26 min.", "r²SCAN DFPT permittivity and Born charges with their ground state (8 atoms, 200 k-points, further k-points of its own for the field's response): 5.0 min on 4 vCPUs (Intel Xeon 6975P-C).", "phonopy, phonon spectrum and thermal properties from given force constants (8 atoms): 3 s on 4 vCPUs (AMD EPYC).", "phonopy, phonon density of states from given force constants (8 atoms): 2 s on 4 vCPUs (AMD EPYC).", "phonopy, phonon dispersion from given force constants (8 atoms): 2 s on 4 vCPUs (AMD EPYC).", "Together these used 7.3 vCPU-hours."]}}